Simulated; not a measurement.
{"formula": "MgZnTe2", "space_group": "Cm", "property": "refractive index and optical absorption", "method": {"name": "r²SCAN+rVV10 by independent particles, moved to HSE06's gap, without excitons, local fields, phonons or spin–orbit coupling", "program": "dft", "known_error": "In our tests on 54 crystals with direct gaps over 1.2 eV, it missed the refractive index measured below the gap by 3% on average, while Abbe numbers were about a quarter too high, and absorption near the edge was often only half the measured."}, "notes": ["If p, d or f levels of Te form a band edge, spin–orbit coupling mixes them, which can shrink the spread between polarisations.", "The onsets share the error of HSE06's gap. In our tests on 150 semiconductors to which it gave 1 to 4 eV, HSE06 missed the measured gap by 0.3 eV on average, and was up to about 1 eV too narrow in ionic ones.", "The remaining notes are on the crystal's structure and ground state.", "The gap in r²SCAN+rVV10 is typically 20 to 30% too narrow, by our tests.", "With spin–orbit coupling a gap in r²SCAN+rVV10 is usually too narrow, so it needn't be nearer the real one than the gap without."], "caution": "Some of these results are doubtful; see the notes after them.", "structure": {"cell": {"a": 16.352, "b": 4.411, "c": 7.682, "beta": 117.47}, "sites": [["Mg", "2a", 0, 0, 0], ["Mg", "2a", 0.2435, 0, 0.9087], ["Zn", "2a", 0.4933, 0, 0.4899], ["Zn", "2a", 0.7493, 0, 0.4176], ["Te", "2a", 0.0528, 0, 0.7055], ["Te", "2a", 0.3096, 0, 0.3157], ["Te", "2a", 0.5658, 0, 0.2431], ["Te", "2a", 0.8096, 0, 0.8002]], "relaxed_in": "r²SCAN+rVV10", "starting_structure": "a calculated one from the Alexandria database"}, "values": {"refractive_index_at_long_wavelengths": 2.48, "electronic_permittivity": 6.16, "refractive_index_at_589_nm": 2.68, "refractive_index_at_589_nm_by_polarisation": {"at 15° from c": 2.66, "along b": 2.68, "at 12° from a": 2.7}, "birefringence_at_long_wavelengths": 0.029, "birefringence_at_589_nm": 0.041, "abbe_number": null, "onset_of_direct_absorption_at_1_per_μm_eV": 2.59, "onset_above_band_gap_eV": 0.06, "onset_of_direct_absorption_at_10_per_μm_eV": 3.5, "direct_absorption_at_589_nm_per_μm": 0, "efficiency_of_an_ideal_solar_cell_0.5_μm_thick_by_direct_absorption_percent": 10.5}, "ground_state": {"method": "r²SCAN+rVV10", "program": "dft", "energy_above_hull_meV_per_atom": 23, "magnetic_order": "none"}, "notes_on_the_results": {"notes": ["Every transition is moved up by 0.44 eV, which makes the least direct gap 2.53 eV, as in HSE06. That is also its band gap.", "The transition across r²SCAN+rVV10's least direct gap, at Γ, is allowed: its Kane energy 2|p|²/m is 6.38 eV, as a mean over polarisations. That is summed over the 2 transitions within about 0.03 eV of the lowest. Another strong transition lies only 0.09 eV higher, and isn't counted.", "Some polarisation reaches 1 per μm at 2.56 eV, and at 2.64 eV all of them do, a spread of 0.09 eV. The first polarisation lies along b and the last at 57° from a, 90° apart.", "Up to 10 eV, the mean ε₂, smoothed, has peaks of 13 at 4.9 eV and 12 at 6.2 eV.", "The mean index rises by 0.2262 from 656 to 486 nm, for an Abbe number of 7.4, which doesn't count, since the crystal absorbs at or near those wavelengths.", "Sunlight (AM1.5G) offers 5.8 mA/cm² above the band gap of 2.53 eV, of which a film 500 nm thick on a mirror, with no reflection at its front, absorbs 5.1. With only the radiative loss of a perfect absorber with that gap, a film's efficiency would be 10.5%.", "Spin–orbit coupling, which is left out, narrows the least direct gap by 0.29 eV, and may move the onsets by as much.", "The remaining notes are on the crystal's structure and ground state.", "Another structure of this formula, one from Alexandria in space group I-42d, lies 7 meV per atom below the crystal."]}, "run_times": {"this_property": ["HSE06 single point with band energies (8 atoms, 45 k-points, bands at 5 k-points): 40 s on 16 vCPUs (AMD EPYC).", "r²SCAN+rVV10 single point with independent-particle optics, 2 runs (8 atoms, 64 k-points): 49 s (1 k-point for the optics, 16 empty bands) and 6.3 min (44 empty bands) on 4 vCPUs (AMD EPYC).", "Together these used 39 vCPU-minutes."]}}